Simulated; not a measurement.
{"material": "Bi(0001) on LaScO₃(100) (orthorhombic perovskite structure)", "family": "metal films on oxides and halides", "design": {"metal": "Bi(0001)", "substrate": "LaScO3(100)"}, "interface": "Bi(0001) on LaScO₃(100) (orthorhombic perovskite structure)", "metal_structure": "α-arsenic", "model": "A clean film on a clean face, at 0 K. It is strained to a common cell with at least six of its atoms to a layer, and never to a smaller one or a multiple of that, even where the two lattices match, so it usually meets the face at many different sites. The work of adhesion is the work to part them, or twice the metal's surface energy if that is less. The contact angle follows from it by the Young–Dupré equation.", "method": "r²SCAN+rVV10 with PAW at 450 eV, in the DFT code. The learned potential PET-MAD searched for the face's reconstruction and the film's placing, and DFT relaxed the lowest that it found, with the ceramic's lower half held and the film's outer layers rigid. There is no dipole correction. Each material's crystal and surface energy, and an insulator's band edges, were calculated once beforehand, and aren't among this design's timed runs.", "check_against_measurements": {"summary": "The work of adhesion was compared with published wetting, mostly read at second hand (Harding 1970, Ogino 1973, Li 1992, Gladkikh 2015, and others). Nearly all is of liquid drops, whose works were divided by 0.78, the median ratio of the liquids' measured tensions to the calculated surface energies. On 46 pairs, changes were 0.73 J/m² off, against 0.84 for predicting none, but changes of substrate alone were no better than predicting none, and Fe, Co and Ni on silica came out about 1 J/m² too low. So the least change is supported only for a change of metal. A single contact angle, fitted to all pairs, does better, at 0.60. Pairs that reacted in the laboratory were left out, though some are allowed here, such as Ti on MgO. The angle was not scored, and the height and the barrier are unchecked. Three pairs that were found later, on Y₂O₃ and BaTiO₃, were missed by 0.4 to 0.6 J/m², and leave those figures nearly as they are. Only 16 of the listed crystals were compared, so the rest are unchecked, as are films of Sb, Bi and compounds.", "properties": {"work of adhesion": {"bar": "missed, with an error in a change of 0.73 J/m² where at most 0.45 was allowed, and 73% of signs right where 80% were needed", "least_change_taken_as_resolved": "0.8 J/m²"}}, "failed": {"a work of adhesion's change between two substrates": "an error in a change of 0.68 J/m², against a bar of 0.45 and 0.60 for predicting no change"}}, "warnings": ["There is no spin–orbit coupling, which weakens the bonds of metallic bismuth, and lowers the conduction edge of a compound of lead or bismuth."], "work_of_adhesion_J_per_m2": 0.42, "work_to_part_J_per_m2": 0.42, "work_to_part_before_sides_relax_J_per_m2": 0.44, "work_to_part_by_PET_MAD_J_per_m2": 0.26, "given_back_as_sides_relax_J_per_m2": {"film": 0.01, "ceramic": 0.01}, "contact_angle_degrees": 70, "metal_surface_energy_J_per_m2": 0.31, "ceramic_surface_energy_mean_of_both_faces_J_per_m2": 1.45, "first_layer_above_highest_ceramic_atom_angstrom": 2.59, "first_layer_to_nearest_ceramic_atom": {"Bi–O": {"least_angstrom": 3.12, "mean_angstrom": 3.5, "film_atoms": 8, "film_atoms_near_the_least": 4, "near_means_within_angstrom": 0.35}, "Bi–La": {"least_angstrom": 3.51, "mean_angstrom": 3.85, "film_atoms": 8, "film_atoms_near_the_least": 5, "near_means_within_angstrom": 0.35}, "Bi–Sc": {"least_angstrom": 3.98, "mean_angstrom": 4.37, "film_atoms": 8, "film_atoms_near_the_least": 4, "near_means_within_angstrom": 0.35}}, "in_the_top_angstrom_of_a_cell_of_the_bare_face": "4 O, 1 La and 2 Sc", "area_angstrom2": 137.2, "film_principal_strains": [0.0308, -0.0602], "angle_as_laid_between_film_shortest_in_plane_bond_and_face_shortest_repeat_degrees": 0.0, "k_mesh": [3, 2, 1], "electron_barrier_with_HSE06_edges_eV": 2.95, "ceramic_HSE06_gap_on_its_mesh_eV": 5.86, "barrier_range_over_the_middle_atoms_eV": 0.16, "barrier_definition": "The bulk's HSE06 conduction edge, lined up on the electrostatic potential at the slab's middle atoms, less the slab's r²SCAN+rVV10 Fermi level. The range is the span of those atoms' line-ups. That span is between single sites of a thin, relaxed slab, and isn't the mean's error. In 173 test designs the innermost atoms alone moved the mean by at most about 0.25 eV.", "bulk_HSE06_and_r2SCAN_edges_seconds_on_16_CPUs": 309, "crystals": ["LaScO₃ is indexed in Pnma, with a = 5.776 Å, b = 8.071 Å, c = 5.665 Å, as DFT relaxed it. It started from the Crystallography Open Database's entry 1532823, which PET-MAD relaxed first.", "Bi is indexed in R-3m, with a = 4.521 Å, c = 12.034 Å, as DFT relaxed it. It started from the Crystallography Open Database's entry 9009658, which PET-MAD relaxed first."], "structure_relaxed_by_PET_MAD": {"cell_angstrom": [[-8.071, 0.0, 0.0], [0.0, -16.994, 0.0], [0.0, 0.0, 34.226]], "elements": ["O", "O", "O", "O", "O", "O", "La", "La", "La", "O", "O", "O", "Sc", "Sc", "Sc", "Sc", "Sc", "Sc", "O", "O", "O", "La", "La", "La", "O", "O", "O", "O", "O", "O", "O", "O", "O", "O", "O", "O", "La", "La", "La", "O", "O", "O", "Sc", "Sc", "Sc", "Sc", "Sc", "Sc", "O", "O", "O", "La", "La", "La", "O", "O", "O", "O", "O", "O", "O", "O", "O", "O", "O", "O", "La", "La", "La", "O", "O", "O", "Sc", "Sc", "Sc", "Sc", "Sc", "Sc", "O", "O", "O", "La", "La", "La", "O", "O", "O", "O", "O", "O", "O", "O", "O", "O", "O", "O", "La", "La", "La", "O", "O", "O", "Sc", "Sc", "Sc", "Sc", "Sc", "Sc", "O", "O", "O", "La", "La", "La", "O", "O", "O", "O", "O", "O", "Bi", "Bi", "Bi", "Bi", "Bi", "Bi", "Bi", "Bi", "Bi", "Bi", "Bi", "Bi", "Bi", "Bi", "Bi", "Bi", "Bi", "Bi", "Bi", "Bi", "Bi", "Bi", "Bi", "Bi", "Bi", "Bi", "Bi", "Bi", "Bi", "Bi", "Bi", "Bi", "Bi", "Bi", "Bi", "Bi", "Bi", "Bi", "Bi", "Bi", "Bi", "Bi", "Bi", "Bi", "Bi", "Bi", "Bi", "Bi"], "positions_angstrom": [[-4.155, -10.438, 5.501], [-4.155, -4.773, 5.501], [-4.155, -16.102, 5.501], [-7.952, -10.438, 5.5], [-7.952, -4.773, 5.5], [-7.952, -16.102, 5.5], [-2.018, -5.555, 6.211], [-2.018, -16.884, 6.211], [-2.018, -11.22, 6.211], [-6.054, -7.992, 6.114], [-6.054, -2.327, 6.114], [-6.054, -13.656, 6.114], [-7.97, -8.661, 6.434], [-7.97, -2.997, 6.434], [-7.97, -14.326, 6.434], [-4.138, -8.661, 6.433], [-4.138, -2.997, 6.433], [-4.138, -14.326, 6.433], [-2.018, -8.872, 6.499], [-2.018, -3.208, 6.499], [-2.018, -14.537, 6.499], [-6.055, -11.359, 6.536], [-6.055, -5.694, 6.536], [-6.055, -0.03, 6.536], [-3.653, -6.863, 7.526], [-3.653, -1.199, 7.526], [-3.653, -12.528, 7.526], [-0.382, -6.863, 7.526], [-0.382, -1.199, 7.526], [-0.382, -12.528, 7.526], [-4.447, -9.61, 8.154], [-4.447, -3.946, 8.154], [-4.447, -15.275, 8.154], [-7.659, -9.612, 8.153], [-7.659, -3.947, 8.153], [-7.659, -15.276, 8.153], [-2.019, -8.396, 8.971], [-2.019, -2.731, 8.971], [-2.019, -14.06, 8.971], [-6.054, -6.23, 9.076], [-6.054, -0.566, 9.076], [-6.054, -11.895, 9.076], [-8.049, -11.358, 9.234], [-8.049, -5.694, 9.234], [-8.049, -0.029, 9.234], [-4.059, -11.358, 9.233], [-4.059, -5.694, 9.233], [-4.059, -0.029, 9.233], [-2.018, -10.8, 9.326], [-2.018, -5.135, 9.326], [-2.018, -16.464, 9.326], [-6.054, -8.556, 9.602], [-6.054, -2.891, 9.602], [-6.054, -14.22, 9.602], [-3.618, -7.339, 10.446], [-3.618, -1.675, 10.446], [-3.618, -13.004, 10.446], [-0.418, -7.339, 10.446], [-0.418, -1.675, 10.446], [-0.418, -13.004, 10.446], [-4.432, -10.178, 10.987], [-4.43, -4.513, 10.989], [-4.438, -15.837, 10.986], [-7.673, -10.177, 10.987], [-7.674, -4.513, 10.99], [-7.667, -15.837, 10.986], [-2.019, -5.71, 11.814], [-2.019, -0.05, 11.815], [-2.019, -11.379, 11.814], [-6.054, -7.957, 12.018], [-6.054, -2.292, 12.02], [-6.055, -13.611, 12.032], [-0.016, -8.517, 12.2], [-0.015, -2.855, 12.207], [-0.015, -14.18, 12.201], [-4.023, -8.518, 12.201], [-4.024, -2.854, 12.208], [-4.025, -14.18, 12.202], [-2.02, -9.065, 12.394], [-2.019, -3.397, 12.402], [-2.02, -14.725, 12.39], [-6.055, -11.22, 12.457], [-6.054, -5.567, 12.451], [-6.055, -16.897, 12.454], [-3.617, -6.757, 13.267], [-3.631, -1.083, 13.258], [-3.614, -12.42, 13.28], [-0.418, -6.754, 13.263], [-0.406, -1.086, 13.26], [-0.424, -12.42, 13.278], [-4.455, -9.664, 13.927], [-4.457, -3.997, 13.94], [-4.459, -15.328, 13.927], [-7.655, -9.666, 13.924], [-7.65, -3.996, 13.938], [-7.651, -15.331, 13.924], [-2.022, -8.514, 14.902], [-2.022, -2.872, 14.926], [-2.022, -14.178, 14.896], [-6.054, -6.125, 14.858], [-6.056, -0.45, 14.897], [-6.056, -11.773, 14.883], [-0.093, -11.475, 14.996], [-0.087, -5.82, 14.982], [-0.097, -0.158, 14.982], [-3.946, -11.475, 14.996], [-3.95, -5.822, 14.984], [-3.941, -0.157, 14.982], [-2.02, -10.804, 15.326], [-2.018, -5.172, 15.298], [-2.019, -16.474, 15.274], [-6.061, -8.419, 15.357], [-6.059, -2.74, 15.37], [-6.06, -14.068, 15.324], [-3.902, -7.579, 15.969], [-3.883, -1.911, 15.959], [-3.882, -13.236, 15.971], [-0.137, -7.582, 15.955], [-0.158, -1.912, 15.963], [-0.162, -13.238, 15.964], [-6.047, -14.444, 18.854], [-10.096, -12.3, 18.576], [-6.038, -18.643, 18.816], [-10.106, -16.54, 18.708], [-6.044, -22.844, 18.604], [-10.085, -20.733, 18.706], [-6.03, -27.14, 18.636], [-10.069, -25.039, 18.63], [-7.522, -16.552, 20.41], [-11.414, -14.368, 20.353], [-7.464, -20.82, 20.344], [-11.462, -18.646, 20.388], [-7.43, -24.989, 20.226], [-11.487, -22.913, 20.247], [-7.514, -12.218, 20.265], [-11.454, -27.17, 20.27], [-9.174, -14.405, 23.102], [-5.139, -12.281, 23.102], [-9.174, -18.653, 23.102], [-5.139, -16.529, 23.102], [-9.174, -22.902, 23.102], [-5.139, -20.778, 23.102], [-9.174, -27.15, 23.102], [-5.139, -25.026, 23.102], [-6.484, -14.405, 24.715], [-10.519, -12.281, 24.715], [-6.484, -18.653, 24.715], [-10.519, -16.529, 24.715], [-6.484, -22.902, 24.715], [-10.519, -20.778, 24.715], [-6.484, -27.15, 24.715], [-10.519, -25.026, 24.715], [-7.829, -16.529, 27.113], [-11.865, -14.405, 27.113], [-7.829, -20.778, 27.113], [-11.865, -18.653, 27.113], [-7.829, -25.026, 27.113], [-11.865, -22.902, 27.113], [-7.829, -12.281, 27.113], [-11.865, -27.15, 27.113], [-9.174, -14.405, 28.726], [-5.139, -12.281, 28.726], [-9.174, -18.653, 28.726], [-5.139, -16.529, 28.726], [-9.174, -22.902, 28.726], [-5.139, -20.778, 28.726], [-9.174, -27.15, 28.726], [-5.139, -25.026, 28.726]]}, "structure_relaxed_by_DFT": {"cell_angstrom": [[-8.071, 0.0, 0.0], [0.0, -16.994, 0.0], [0.0, 0.0, 34.226]], "elements": ["O", "O", "O", "O", "O", "O", "La", "La", "La", "O", "O", "O", "Sc", "Sc", "Sc", "Sc", "Sc", "Sc", "O", "O", "O", "La", "La", "La", "O", "O", "O", "O", "O", "O", "O", "O", "O", "O", "O", "O", "La", "La", "La", "O", "O", "O", "Sc", "Sc", "Sc", "Sc", "Sc", "Sc", "O", "O", "O", "La", "La", "La", "O", "O", "O", "O", "O", "O", "O", "O", "O", "O", "O", "O", "La", "La", "La", "O", "O", "O", "Sc", "Sc", "Sc", "Sc", "Sc", "Sc", "O", "O", "O", "La", "La", "La", "O", "O", "O", "O", "O", "O", "O", "O", "O", "O", "O", "O", "La", "La", "La", "O", "O", "O", "Sc", "Sc", "Sc", "Sc", "Sc", "Sc", "O", "O", "O", "La", "La", "La", "O", "O", "O", "O", "O", "O", "Bi", "Bi", "Bi", "Bi", "Bi", "Bi", "Bi", "Bi", "Bi", "Bi", "Bi", "Bi", "Bi", "Bi", "Bi", "Bi", "Bi", "Bi", "Bi", "Bi", "Bi", "Bi", "Bi", "Bi", "Bi", "Bi", "Bi", "Bi", "Bi", "Bi", "Bi", "Bi", "Bi", "Bi", "Bi", "Bi", "Bi", "Bi", "Bi", "Bi", "Bi", "Bi", "Bi", "Bi", "Bi", "Bi", "Bi", "Bi"], "positions_angstrom": [[-4.155, -10.438, 5.501], [-4.155, -4.773, 5.501], [-4.155, -16.102, 5.501], [-7.952, -10.438, 5.5], [-7.952, -4.773, 5.5], [-7.952, -16.102, 5.5], [-2.018, -5.555, 6.211], [-2.018, -16.884, 6.211], [-2.018, -11.22, 6.211], [-6.054, -7.992, 6.114], [-6.054, -2.327, 6.114], [-6.054, -13.656, 6.114], [-7.97, -8.661, 6.434], [-7.97, -2.997, 6.434], [-7.97, -14.326, 6.434], [-4.138, -8.661, 6.433], [-4.138, -2.997, 6.433], [-4.138, -14.326, 6.433], [-2.018, -8.872, 6.499], [-2.018, -3.208, 6.499], [-2.018, -14.537, 6.499], [-6.055, -11.359, 6.536], [-6.055, -5.694, 6.536], [-6.055, -0.03, 6.536], [-3.653, -6.863, 7.526], [-3.653, -1.199, 7.526], [-3.653, -12.528, 7.526], [-0.382, -6.863, 7.526], [-0.382, -1.199, 7.526], [-0.382, -12.528, 7.526], [-4.447, -9.61, 8.154], [-4.447, -3.946, 8.154], [-4.447, -15.275, 8.154], [-7.659, -9.612, 8.153], [-7.659, -3.947, 8.153], [-7.659, -15.276, 8.153], [-2.019, -8.396, 8.971], [-2.019, -2.731, 8.971], [-2.019, -14.06, 8.971], [-6.054, -6.23, 9.076], [-6.054, -0.566, 9.076], [-6.054, -11.895, 9.076], [-8.049, -11.358, 9.234], [-8.049, -5.694, 9.234], [-8.049, -0.029, 9.234], [-4.059, -11.358, 9.233], [-4.059, -5.694, 9.233], [-4.059, -0.029, 9.233], [-2.018, -10.8, 9.326], [-2.018, -5.135, 9.326], [-2.018, -16.464, 9.326], [-6.054, -8.556, 9.602], [-6.054, -2.891, 9.602], [-6.054, -14.22, 9.602], [-3.618, -7.339, 10.446], [-3.618, -1.675, 10.446], [-3.618, -13.004, 10.446], [-0.418, -7.339, 10.446], [-0.418, -1.675, 10.446], [-0.418, -13.004, 10.446], [-4.434, -10.18, 10.982], [-4.434, -4.514, 10.981], [-4.439, -15.839, 10.98], [-7.677, -10.179, 10.981], [-7.676, -4.512, 10.98], [-7.67, -15.838, 10.979], [-2.021, -5.714, 11.822], [-2.019, -0.054, 11.825], [-2.019, -11.384, 11.817], [-6.055, -7.975, 12.048], [-6.055, -2.31, 12.063], [-6.055, -13.629, 12.066], [-0.019, -8.52, 12.187], [-0.022, -2.859, 12.191], [-0.019, -14.184, 12.187], [-4.022, -8.522, 12.188], [-4.018, -2.859, 12.192], [-4.019, -14.184, 12.187], [-2.02, -9.058, 12.343], [-2.02, -3.384, 12.352], [-2.019, -14.714, 12.338], [-6.058, -11.231, 12.447], [-6.056, -5.577, 12.443], [-6.056, -16.907, 12.442], [-3.623, -6.783, 13.274], [-3.646, -1.102, 13.258], [-3.623, -12.44, 13.281], [-0.414, -6.776, 13.263], [-0.397, -1.106, 13.263], [-0.415, -12.437, 13.276], [-4.423, -9.672, 13.914], [-4.426, -4.022, 13.91], [-4.42, -15.333, 13.911], [-7.692, -9.673, 13.912], [-7.687, -4.017, 13.911], [-7.691, -15.337, 13.907], [-2.023, -8.518, 14.845], [-2.02, -2.862, 14.886], [-2.022, -14.181, 14.85], [-6.057, -6.092, 14.857], [-6.057, -0.4, 14.88], [-6.056, -11.735, 14.871], [-0.094, -11.471, 14.998], [-0.093, -5.819, 14.984], [-0.092, -0.151, 14.985], [-3.948, -11.469, 14.995], [-3.951, -5.822, 14.99], [-3.95, -0.152, 14.983], [-2.021, -10.808, 15.31], [-2.022, -5.171, 15.268], [-2.02, -16.486, 15.238], [-6.063, -8.413, 15.297], [-6.057, -2.736, 15.252], [-6.058, -14.052, 15.234], [-3.906, -7.578, 15.968], [-3.899, -1.912, 15.933], [-3.884, -13.222, 15.97], [-0.151, -7.577, 15.942], [-0.146, -1.908, 15.947], [-0.162, -13.235, 15.949], [-6.105, -14.468, 18.718], [-10.168, -12.34, 18.405], [-6.109, -18.639, 18.676], [-10.206, -16.553, 18.581], [-6.107, -22.811, 18.521], [-10.17, -20.73, 18.584], [-6.117, -27.187, 18.524], [-10.144, -24.993, 18.452], [-7.6, -16.559, 20.278], [-11.504, -14.376, 20.242], [-7.554, -20.787, 20.246], [-11.56, -18.655, 20.283], [-7.516, -25.005, 20.092], [-11.552, -22.91, 20.157], [-7.599, -12.264, 20.15], [-11.515, -27.169, 20.107], [-9.115, -14.402, 22.76], [-5.08, -12.278, 22.76], [-9.115, -18.65, 22.76], [-5.08, -16.526, 22.76], [-9.115, -22.899, 22.76], [-5.08, -20.774, 22.76], [-9.115, -27.147, 22.76], [-5.08, -25.023, 22.76], [-6.425, -14.402, 24.373], [-10.461, -12.278, 24.373], [-6.425, -18.65, 24.373], [-10.461, -16.526, 24.373], [-6.425, -22.899, 24.373], [-10.461, -20.774, 24.373], [-6.425, -27.147, 24.373], [-10.461, -25.023, 24.373], [-7.77, -16.526, 26.771], [-11.806, -14.402, 26.771], [-7.77, -20.774, 26.771], [-11.806, -18.65, 26.771], [-7.77, -25.023, 26.771], [-11.806, -22.899, 26.771], [-7.77, -12.278, 26.771], [-11.806, -27.147, 26.771], [-9.115, -14.402, 28.384], [-5.08, -12.278, 28.384], [-9.115, -18.65, 28.384], [-5.08, -16.526, 28.384], [-9.115, -22.899, 28.384], [-5.08, -20.774, 28.384], [-9.115, -27.147, 28.384], [-5.08, -25.023, 28.384]]}, "run_times": ["search of a film's placings with PET-MAD (168 atoms): 106 s on 16 vCPUs (AMD EPYC).", "r²SCAN+rVV10 relaxation of a slab, 5 runs (48 to 168 atoms): 47 to 989 s each on 16 vCPUs (AMD EPYC).", "r²SCAN+rVV10 levels of a slab (168 atoms): 243 s on 16 vCPUs (AMD EPYC)."]}